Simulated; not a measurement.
{"material": "amorphous SiO₂/largely crystalline HfO₂ with an oxide layer of Ca, at 3.6×10¹⁴ cations/cm²", "family": "thinner and thicker dipole layers between amorphous silica and largely crystalline hafnia", "design": {"dopant": "Ca", "codopant": null, "share": 50, "cations": 4}, "added_cations_1e14_per_cm2": {"Ca": 3.63}, "method": "Learned potentials made this structure. NEP89 quenched the two films, and PET-MAD relaxed them, and then, with every mass set to 25 u, melted the middle of the stack at 5000 K, held it at 3200 K for 4.5 ps, cooled it to 1400 K in 9 ps and then to 100 K, and relaxed it. r²SCAN at 500 eV (PAW, Γ point, dipole correction) then relaxed it for up to 12 steps, towards 0.12 eV/Å. Atoms tagged 0 stayed where the potentials put them, and those tagged 2 moved as one body. The undoped stacks' and crystalline oxides' values were calculated beforehand in the DFT code, with the same PAW files. A threshold shift is the vacuum step of a blank, which is the same stack with a layer of HfO₂, less this stack's. The blank's layer has as many cations as this one. What HSE06 adds to the blank is taken from a blank with eight. No cell was tested for whether bonds still join the silica to the hafnia.", "check_against_measurements": "At this dose the method failed its check. With La, Al and Y, mean shifts from the blank were 0.165 V off, where predicting no shift gives 0.166, though the three came out in the measured order. From the stack with no layer, which wasn't the check's zero, they were 0.05 V off. The measured values were interpolated or scaled from other doses, and the other elements and quantities are unchecked at this one. No measured shift was compared for Ca.", "limits": "There is no silicon channel, gate metal or fixed charge, and the layer was put at the interface by hand. The potentials have no explicit long-range electrostatics. PET-MAD's energies favour large dipoles more than r²SCAN's do, so it probably exaggerates differences between layers. The slab's free faces can set its gap. The melt's height is fixed by an assumed volume for each oxide, which the added thickness mostly repeats.", "note": "This is one small glass. Its step scatters from glass to glass by 0.6 to 1.2 V, depending on the layer, so only the mean of many is a prediction. A state's shares are as the DFT code divides it among the atoms, and another division would give other shares.", "zero_of_the_shifts": "The blank only adds HfO₂ to HfO₂, which should shift nothing, yet its vacuum step lies 0.21 ± 0.05 V from that of the stack with no layer, for an unknown cause. So the zero of these shifts is unsure by about that much, and those from the blank were mostly more negative than the measured ones.", "threshold_shift_of_all_cells_V": {"mean": -0.455, "standard_error": 0.08, "cells": 128, "mean_from_the_stack_with_no_layer": -0.241}, "r2SCAN": {"vacuum_step_hafnia_less_silica_eV": -2.267, "slab_gap_eV": 3.551, "highest_filled_state_shares": {"Si": 0.04, "O": 0.96, "Hf": 0.0, "Ca": 0.0}, "lowest_empty_state_shares": {"Si": 0.0, "O": 0.39, "Hf": 0.6, "Ca": 0.0}, "threshold_shift_V": 0.328, "largest_force_left_eV_per_angstrom": 0.096, "dopants": {"Ca": {"effective_coordination_number": 4.8, "oxygen_bond_angstrom": 2.428, "share_of_its_oxygens_on_Si": 0.53, "share_of_its_oxygens_on_Hf": 0.59}}, "Si_O_Si_bridges": 46, "oxygens_on_one_Si": 5, "O_O_bonds": 0}, "structure_from_the_learned_potentials": {"cell_angstrom": [10.5, 10.5, 28.0], "elements": "Si O O Si O O O O O O O O O O Si O O O O Si O Si O Si O O O Si O O Si O Si Si O O O O O Si O O Si Si Si Si Si O O O O O O Si Si O O O Si Si Si Si O O O O O O Si Si O O O O O Hf O O Hf Hf O O O Hf Hf O Hf O Hf O O Hf O O O O O O O O O O Hf Hf O Hf O Hf Hf Hf O O Hf O O O O O O O O Hf O O O O O O Hf O O Hf O Hf Hf O Hf O Hf Hf Hf O O O Ca O O O Ca Ca Ca O", "tags": "01100000110010110111111101010010011001101110101111100110110000110000011012222112121222122211122222122121112111112111221112112121122211112221212211111111", "positions_angstrom": [[5.218, 5.362, 8.228], [1.56, 6.874, 12.006], [7.939, 3.883, 9.682], [4.324, 3.213, 6.339], [1.137, 1.319, 6.154], [6.629, 0.207, 6.357], [0.399, 10.289, 8.309], [4.559, 6.758, 7.668], [1.817, 5.445, 9.584], [2.611, 2.414, 13.527], [2.836, 3.386, 5.697], [2.194, 7.564, 6.884], [0.891, 8.207, 10.143], [7.838, 1.337, 8.474], [1.376, 3.77, 9.44], [9.964, 6.048, 10.557], [4.456, 1.588, 6.467], [8.877, 9.057, 9.732], [7.899, 6.464, 9.43], [9.262, 1.62, 12.256], [5.261, 5.204, 9.832], [4.796, 9.487, 9.571], [4.423, 9.904, 11.092], [6.356, 2.218, 12.153], [0.028, 6.51, 5.736], [9.361, 0.154, 12.996], [10.154, 7.907, 7.89], [0.99, 6.561, 10.466], [5.563, 3.87, 5.462], [4.366, 4.037, 7.761], [1.598, 3.082, 12.457], [4.326, 9.26, 6.516], [7.028, 4.199, 6.164], [9.093, 5.089, 9.372], [0.02, 9.011, 14.868], [3.38, 8.829, 8.88], [7.637, 2.713, 6.373], [6.154, 8.516, 9.629], [5.531, 1.004, 12.858], [1.472, 2.885, 6.433], [3.557, 5.178, 11.821], [7.784, 8.031, 11.645], [6.654, 7.514, 12.695], [0.607, 7.782, 6.566], [2.489, 5.818, 12.855], [0.201, 0.11, 6.687], [7.667, 7.947, 9.977], [5.646, 3.694, 12.188], [0.14, 2.36, 12.66], [7.875, 2.335, 12.812], [3.508, 9.893, 13.721], [1.792, 2.91, 8.025], [9.182, 0.542, 6.376], [5.105, 5.041, 11.421], [7.924, 2.253, 9.784], [9.522, 5.233, 7.786], [6.552, 1.874, 10.592], [1.964, 3.073, 10.838], [10.381, 8.952, 9.122], [7.81, 1.194, 6.872], [5.103, 0.162, 6.909], [3.623, 8.076, 7.455], [10.298, 3.82, 9.58], [9.132, 1.564, 10.659], [5.194, 0.178, 8.516], [0.514, 9.245, 5.852], [6.644, 5.122, 7.459], [0.252, 3.848, 5.96], [9.777, 5.136, 6.198], [4.745, 10.051, 12.708], [1.424, 4.593, 13.096], [8.309, 4.967, 5.477], [8.713, 2.429, 17.898], [5.423, 8.517, 20.713], [5.424, 5.798, 20.528], [1.926, 7.052, 22.11], [1.925, 5.799, 20.528], [3.172, 6.263, 14.224], [8.922, 5.99, 18.375], [5.421, 1.797, 22.102], [7.253, 10.136, 18.749], [3.671, 0.504, 22.466], [3.622, 9.768, 18.98], [7.172, 9.635, 20.999], [0.173, 4.39, 21.016], [1.92, 3.272, 20.72], [7.364, 5.916, 15.544], [7.169, 2.944, 22.536], [8.92, 1.797, 22.104], [8.922, 3.275, 20.723], [8.741, 4.588, 16.499], [10.457, 3.158, 16.974], [5.967, 2.254, 18.048], [7.172, 8.199, 22.532], [1.916, 0.548, 20.515], [8.926, 5.803, 20.534], [8.919, 0.55, 20.515], [1.924, 8.519, 20.712], [10.372, 1.694, 15.61], [0.17, 2.944, 22.538], [5.421, 0.546, 20.514], [7.583, 6.791, 13.816], [3.672, 4.387, 21.009], [2.074, 0.465, 18.348], [0.089, 7.09, 18.333], [5.663, 6.03, 18.458], [3.674, 8.2, 22.531], [1.775, 5.772, 18.14], [7.129, 2.989, 16.753], [8.828, 0.158, 15.029], [5.378, 9.594, 16.886], [1.626, 4.332, 16.689], [5.423, 7.051, 22.111], [3.736, 5.333, 18.599], [0.023, 4.591, 18.775], [0.535, 1.805, 18.34], [7.169, 0.502, 22.471], [3.676, 5.756, 22.483], [8.604, 7.135, 16.637], [7.529, 9.209, 15.142], [3.525, 1.528, 17.639], [3.673, 9.635, 20.995], [7.092, 4.705, 18.7], [2.084, 7.264, 16.832], [7.174, 5.756, 22.489], [1.857, 9.954, 16.613], [8.924, 8.522, 20.721], [0.265, 9.757, 18.85], [9.195, 0.623, 18.513], [5.423, 3.271, 20.717], [0.181, 5.756, 22.492], [1.919, 1.797, 22.103], [5.897, 6.938, 16.548], [5.167, 0.489, 18.301], [7.193, 8.753, 17.077], [7.206, 7.326, 18.759], [0.174, 9.637, 20.997], [0.168, 0.502, 22.472], [8.926, 7.054, 22.117], [0.444, 8.56, 16.828], [7.172, 4.389, 21.014], [6.058, 4.388, 15.702], [3.67, 2.945, 22.532], [0.177, 8.2, 22.53], [3.818, 8.288, 15.504], [9.12, 9.849, 16.964], [5.796, 6.341, 12.058], [7.495, 1.513, 15.557], [3.356, 4.076, 15.141], [1.686, 0.554, 14.522], [9.881, 8.305, 12.794], [5.701, 8.746, 13.117]]}, "structure_after_r2SCAN": {"cell_angstrom": [10.5, 10.5, 28.0], "elements": "Si O O Si O O O O O O O O O O Si O O O O Si O Si O Si O O O Si O O Si O Si Si O O O O O Si O O Si Si Si Si Si O O O O O O Si Si O O O Si Si Si Si O O O O O O Si Si O O O O O Hf O O Hf Hf O O O Hf Hf O Hf O Hf O O Hf O O O O O O O O O O Hf Hf O Hf O Hf Hf Hf O O Hf O O O O O O O O Hf O O O O O O Hf O O Hf O Hf Hf O Hf O Hf Hf Hf O O O Ca O O O Ca Ca Ca O", "tags": "01100000110010110111111101010010011001101110101111100110110000110000011012222112121222122211122222122121112111112111221112112121122211112221212211111111", "positions_angstrom": [[5.218, 5.362, 8.228], [1.592, 6.804, 11.977], [7.924, 3.892, 9.693], [4.324, 3.213, 6.339], [1.137, 1.319, 6.154], [6.629, 0.207, 6.357], [0.399, 10.289, 8.309], [4.559, 6.758, 7.668], [1.795, 5.433, 9.548], [2.626, 2.304, 13.405], [2.836, 3.386, 5.697], [2.194, 7.564, 6.884], [0.869, 8.186, 10.153], [7.838, 1.337, 8.474], [1.359, 3.762, 9.413], [9.955, 6.033, 10.586], [4.456, 1.588, 6.467], [8.868, 9.058, 9.702], [7.92, 6.46, 9.404], [9.286, 1.559, 12.175], [5.293, 5.177, 9.825], [4.806, 9.47, 9.534], [4.475, 9.87, 11.058], [6.369, 2.14, 12.139], [0.028, 6.51, 5.736], [9.419, 0.063, 12.827], [10.154, 7.907, 7.89], [0.984, 6.535, 10.45], [5.563, 3.87, 5.462], [4.366, 4.037, 7.761], [1.6, 3.012, 12.385], [4.326, 9.26, 6.516], [7.028, 4.199, 6.164], [9.085, 5.086, 9.367], [0.034, 8.864, 14.652], [3.38, 8.829, 8.88], [7.637, 2.713, 6.373], [6.143, 8.483, 9.521], [5.568, 0.914, 12.85], [1.472, 2.885, 6.433], [3.552, 5.057, 11.749], [7.697, 8.051, 11.558], [6.653, 7.449, 12.634], [0.607, 7.782, 6.566], [2.509, 5.715, 12.796], [0.201, 0.11, 6.687], [7.651, 7.949, 9.899], [5.656, 3.619, 12.194], [0.138, 2.316, 12.608], [7.897, 2.23, 12.791], [3.499, 9.814, 13.625], [1.792, 2.91, 8.025], [9.182, 0.542, 6.376], [5.114, 4.957, 11.401], [7.916, 2.262, 9.766], [9.522, 5.233, 7.786], [6.56, 1.841, 10.577], [1.95, 3.028, 10.776], [10.381, 8.952, 9.122], [7.81, 1.194, 6.872], [5.103, 0.162, 6.909], [3.623, 8.076, 7.455], [10.283, 3.819, 9.566], [9.149, 1.575, 10.591], [5.194, 0.178, 8.516], [0.514, 9.245, 5.852], [6.644, 5.122, 7.459], [0.252, 3.848, 5.96], [9.777, 5.136, 6.198], [4.764, 9.978, 12.665], [1.427, 4.512, 13.043], [8.309, 4.967, 5.477], [8.767, 2.335, 17.727], [5.476, 8.385, 20.42], [5.477, 5.666, 20.236], [1.979, 6.92, 21.818], [1.978, 5.667, 20.236], [3.245, 6.118, 14.144], [8.977, 5.855, 18.112], [5.474, 1.665, 21.809], [7.291, 9.989, 18.474], [3.724, 0.372, 22.174], [3.669, 9.655, 18.69], [7.225, 9.503, 20.706], [0.226, 4.258, 20.724], [1.973, 3.14, 20.427], [7.438, 5.734, 15.294], [7.223, 2.812, 22.243], [8.973, 1.665, 21.812], [8.976, 3.143, 20.431], [8.812, 4.431, 16.239], [10.483, 3.045, 16.727], [5.964, 2.14, 17.897], [7.225, 8.067, 22.24], [1.969, 0.417, 20.223], [8.98, 5.671, 20.242], [8.973, 0.418, 20.223], [1.978, 8.387, 20.42], [10.342, 1.534, 15.421], [0.224, 2.812, 22.245], [5.474, 0.414, 20.222], [7.718, 6.694, 13.622], [3.726, 4.255, 20.716], [2.125, 0.352, 18.045], [0.126, 6.957, 18.092], [5.713, 5.872, 18.156], [3.728, 8.069, 22.238], [1.823, 5.636, 17.873], [7.153, 2.86, 16.629], [8.821, 0.045, 14.823], [5.427, 9.429, 16.606], [1.67, 4.188, 16.447], [5.477, 6.919, 21.819], [3.787, 5.187, 18.31], [0.074, 4.461, 18.511], [0.587, 1.677, 18.072], [7.223, 0.37, 22.179], [3.729, 5.624, 22.191], [8.649, 6.97, 16.374], [7.58, 9.06, 14.874], [3.58, 1.365, 17.267], [3.727, 9.503, 20.702], [7.154, 4.556, 18.415], [2.12, 7.137, 16.601], [7.227, 5.624, 22.196], [1.876, 9.817, 16.345], [8.977, 8.39, 20.428], [0.325, 9.631, 18.568], [9.247, 0.496, 18.224], [5.476, 3.139, 20.424], [0.234, 5.624, 22.199], [1.973, 1.665, 21.81], [5.981, 6.798, 16.272], [5.216, 0.339, 18.003], [7.234, 8.597, 16.806], [7.248, 7.165, 18.502], [0.228, 9.505, 20.704], [0.221, 0.37, 22.179], [8.979, 6.922, 21.824], [0.474, 8.422, 16.591], [7.226, 4.257, 20.721], [6.078, 4.25, 15.559], [3.724, 2.813, 22.24], [0.231, 8.068, 22.238], [3.849, 8.162, 15.284], [9.148, 9.682, 16.719], [5.777, 6.247, 12.083], [7.459, 1.318, 15.497], [3.479, 3.864, 15.002], [1.643, 0.4, 14.278], [9.806, 8.117, 12.668], [5.654, 8.632, 13.094]]}, "run_times": ["melt and quench of 2 cells with the learned potential PET-MAD, 64 runs (152 atoms): 1,801 to 5,402 s each on 4 vCPUs (AMD EPYC, Intel Xeon).", "r²SCAN relaxation, 128 runs (152 atoms): 85 to 883 s each on 16 vCPUs (AMD EPYC, Intel Xeon).", "HSE06 single point, 4 runs (152 atoms): 352 to 643 s each on 16 vCPUs (AMD EPYC, Intel Xeon)."]}